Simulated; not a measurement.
{"formula": "NaVSi2O6", "space_group": "C2/c", "property": "relaxed structure and ground state", "method": {"name": "RPBE", "program": "dft", "in_general": "The crystal is relaxed with density functional theory in a plane-wave PAW code, using RPBE, a GGA functional, with spin. DFT starts from a learned potential's guess (PET-MAD or PET-OMat) where that lies near the starting structure, and from the starting structure too where the guess goes far. A few collinear magnetic orders are tried wherever a moment survives, and the relaxation keeps the starting symmetry unless such an order lowers it. All this is at 0 K, for perfectly ordered crystals, without zero-point energy, spin–orbit coupling, a Hubbard U or long-range dispersion forces."}, "values": {"volume_Å3_per_atom": 11.38, "density_g_per_cm3": 3.3, "formation_energy_eV_per_atom": -2.357, "band_gap_eV": 0.32, "least_direct_gap_eV": 0.34, "magnetic_order": "antiferromagnetic", "net_spin_moment_μB_per_formula_unit": 0.0, "largest_atomic_spin_moment_μB": 1.49}, "structure": {"cell": {"a": 9.885, "b": 8.895, "c": 5.408, "beta": 106.76}, "sites": [["Na", "4e", 0, 0.2002, 0.25], ["V", "4e", 0, 0.5953, 0.25], ["Si", "8f", 0.2093, 0.0901, 0.7619], ["O", "8f", 0.1164, 0.4204, 0.1465], ["O", "8f", 0.1362, 0.2545, 0.6983], ["O", "8f", 0.1499, 0.0064, 0.9857]], "relaxed_in": "RPBE", "starting_structure": "a measured one from the Crystallography Open Database", "before_relaxation": {"space_group": "C2/c", "cell": {"a": 9.634, "b": 8.741, "c": 5.296, "beta": 106.9}, "sites": [["Na", "4e", 0, 0.1986, 0.25], ["V", "4e", 0, 0.5949, 0.25], ["Si", "8f", 0.2082, 0.0906, 0.7608], ["O", "8f", 0.1153, 0.4205, 0.144], ["O", "8f", 0.139, 0.2569, 0.6946], ["O", "8f", 0.1476, 0.0092, 0.9868]]}}, "measured": ["Measured at 296 K: a = 9.634 Å, b = 8.741 Å, c = 5.296 Å and β = 106.90° (Ohashi et al., Acta Crystallographica C, 1994; COD 2010143). The relaxed volume is 6.7% larger. In the measured cell, the relaxed fractional coordinates put every atom within 0.05 Å of its measured place."], "notes_on_the_results": {"notes": ["Relaxed NaVSi₂O₆: space group C2/c, 20 atoms in the primitive cell, 11.38 Å³ per atom, 3.30 g/cm³", "Neighbours: Na has 8 O (6 at 2.42 to 2.47 and 2 at 2.90 Å). V has 6 O (2 at 1.97, 2 at 2.10 and 2 at 2.13 Å) [VO₆ octahedron, angles 82 to 95°]. Si has 4 O at 1.62 to 1.68 Å [SiO₄ tetrahedron, angles 105 to 118°]. O1 has 1 Si at 1.65 Å, 2 V at 2.10 and 2.13 Å and 1 Na at 2.42 Å. O2 has 1 Si at 1.62 Å, 1 V at 1.97 Å (Si–O–V 149°) and 1 Na at 2.46 Å. O3 has 2 Si at 1.67 and 1.68 Å (140° apart) and 2 Na at 2.47 and 2.90 Å. The shortest Na–Si distance is 3.10 Å, Si–Si 3.14 Å, V–V 3.19 Å, Na–V 3.26 Å and V–Si 3.29 Å.", "Formation energy: −2.357 eV per atom, from bcc Na (space group Im-3m), bcc V (space group Im-3m), Si (space group Fd-3m) and O₂ molecules.", "Magnetism: antiferromagnetic, with no net moment. Spins are opposed in all of the V–V pairs at 3.19 Å. The spins form alternating (1 1 −2) layers, 2.6 Å apart. The moments within atomic spheres, whose radii are about 0.4 of each atom's shortest bond and so grow with it, are V ±1.49 μB.", "This is the lowest state found from 11 collinear starts. On the structure relaxed from parallel spins, rougher runs with fewer k-points give the states these energies in meV per V, by the share of V–V pairs that are opposed: parallel, 0; none at 3.22 Å and half at 5.59 Å, +2.0; half at 3.22 Å and none at 5.59 Å, +2.1; half at 3.22 Å and half at 5.59 Å, +2.1; this order (all at 3.22 Å and half at 5.59 Å), +3.6. With each relaxed and with the full k-points, this state lies 1.8 meV per V below parallel spins. The list leaves out further states, from +3.0 up.", "Band gap (RPBE): 0.32 eV, indirect. The least direct gap is 0.34 eV. That is in the zone of the magnetic cell, which is twice as large as the crystal's primitive cell and folds its bands."]}, "run_times": {"this_calculation": ["RPBE single point, 7 runs (20 atoms): from 5 s (48 k-points, light settings) to 12 s (48 k-points, spin-polarised, light settings) on 4 vCPUs (AMD EPYC), summing to 64 s.", "RPBE single point, 13 runs (spin-polarised): from 5 s (40 atoms, 24 k-points, light settings) to 61 s (40 atoms, 112 k-points) on 16 vCPUs, summing to 3.8 min.", "RPBE relaxation, 3 runs (spin-polarised): from 27 s (20 atoms, 90 k-points, 7 steps) to 38 s (40 atoms, 48 k-points, 6 steps) on 16 vCPUs (AMD EPYC), summing to 93 s.", "RPBE single point with band energies, 2 runs (40 atoms, 112 k-points, spin-polarised): 43 s (bands at 44 k-points) and 99 s (bands at 173 k-points) on 16 vCPUs (AMD EPYC).", "Together these used 2.1 vCPU-hours."]}}